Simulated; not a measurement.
{"formula": "CaLu2O4", "space_group": "Cmcm", "property": "elastic stiffness", "method": {"name": "r²SCAN, from the stresses under strains of about 1% with the atoms relaxed, at 0 K", "program": "dft", "known_error": "In our tests of r²SCAN on semiconductors and insulators without moments, the bulk modulus was typically 6% from the measured one (167 crystals), and the shear modulus 4%, mostly too high (57)."}, "notes": ["The constants are the independent ones, in Voigt's notation, with x along a and y in the plane of a and b.", "The first three moduli are a polycrystal's, as Hill's means of Reuss's and Voigt's bounds, and they give the sound speeds and the Debye temperature. The hydrostatic bulk modulus is a single crystal's, in the limit of zero pressure. The minimum conductivity is Cahill's estimate of what vibrations alone would carry in the same solid fully disordered, at high temperature, and isn't the crystal's.", "An elastically stable crystal can still have unstable vibrations.", "The remaining notes are on the crystal's structure and ground state.", "The gap in r²SCAN is typically 20 to 30% too narrow, by our tests."], "values": {"bulk_modulus_GPa": 143, "shear_modulus_GPa": 70.0, "young_modulus_GPa": 180, "poisson_ratio": 0.29, "elastically_stable": true, "elastic_constants_GPa": {"C11": 318, "C12": 67.0, "C13": 57.2, "C22": 269, "C23": 111, "C33": 231, "C44": 91.1, "C55": 29.1, "C66": 76.1}, "density_g_per_cm3": 8.08, "hydrostatic_bulk_modulus_GPa": 142, "bulk_modulus_bounds_GPa": [142, 143], "shear_modulus_bounds_GPa": [61.8, 78.1], "universal_anisotropy_index": 1.3, "bulk_over_shear_modulus": 2.04, "young_moduli_along_x_y_z_GPa": [297, 211, 183], "linear_compressibilities_along_x_y_z_per_TPa": [2.21, 2.01, 2.82], "longitudinal_sound_speed_km_per_s": 5.4, "transverse_sound_speed_km_per_s": 2.94, "mean_sound_speed_km_per_s": 3.28, "debye_temperature_K": 412, "minimum_lattice_thermal_conductivity_W_per_m_K": 1.1}, "measured": ["Measured on CaLu2O4 (CaFe2O4 type, Pnma): density 8.09 g/cm³ (single crystal, X-ray diffraction)."], "structure": {"cell": {"a": 3.231, "b": 10.742, "c": 10.746}, "sites": [["Ca", "4c", 0, 0.1129, 0.25], ["Lu", "8f", 0, 0.3675, 0.074], ["O", "4a", 0, 0, 0], ["O", "4c", 0, 0.4622, 0.25], ["O", "8f", 0, 0.267, 0.6127]], "relaxed_in": "r²SCAN", "starting_structure": "a guess, made by putting other elements into a known structure and scaling its cell"}, "ground_state": {"method": "r²SCAN", "program": "dft", "energy_above_hull_meV_per_atom": 44, "magnetic_order": "none"}, "notes_on_the_results": {"notes": ["The remaining notes are on the crystal's structure and ground state.", "Another structure of this formula, a measured one (COD 2002246) in space group Pnma, lies 12 meV per atom below the crystal."]}, "run_times": {"this_property": ["r²SCAN relaxation in a fixed cell for the elastic constants, 7 runs (14 atoms, 96 k-points): from 11 s (4 steps) to 16 s (5 steps) on 16 vCPUs (AMD EPYC), summing to 91 s."]}}